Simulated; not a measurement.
{"formula": "Zn2GaV3O8", "space_group": "R-3", "property": "refractive index and optical absorption", "method": {"name": "r²SCAN+U by independent particles, moved to HSE06's gap, without excitons, local fields, phonons or spin–orbit coupling", "program": "dft", "known_error": "We have no test on magnets, and in our tests on 54 other crystals with direct gaps over 1.2 eV, it missed the refractive index measured below the gap by 3% on average."}, "notes": ["In a magnet one shift for all transitions is crude, and those within an ion's own shell, which colour many such crystals, are missing.", "The onsets share the error of HSE06's gap. In our tests on seven magnetic oxides of Ti or V, HSE06's gap was 0.9 to 2.2 eV wider than the measured one.", "The remaining notes are on the crystal's structure and ground state.", "In our tests on oxides, the gap in r²SCAN with a U missed measured ones by 0.5 eV on average, and was about as often too wide as too narrow.", "r²SCAN+U can choose the wrong magnetic order, or give one to a crystal that really has none.", "With a U, an order of the d orbitals can distort a crystal far more than it really does."], "structure": {"cell": {"a": 5.915, "c": 14.672}, "sites": [["Zn", "6c", 0, 0, 0.3744], ["Ga", "3a", 0, 0, 0], ["V", "9d", 0.5, 0, 0.5], ["O", "6c", 0, 0, 0.2387], ["O", "18f", 0.0298, 0.5068, 0.7513]], "relaxed_in": "r²SCAN+U (U = 1 eV on V)", "starting_structure": "a guess, made by putting other elements into another crystal's structure, and relaxing or resizing it with learned potentials"}, "values": {"refractive_index_at_long_wavelengths": 2.08, "electronic_permittivity": 4.31, "refractive_index_at_589_nm": 2.16, "refractive_index_at_589_nm_by_polarisation": {"across c": 2.22, "along c": 2.05}, "birefringence_at_long_wavelengths": 0.097, "birefringence_at_589_nm": 0.164, "abbe_number": 12, "onset_of_direct_absorption_at_1_per_μm_eV": 3.11, "onset_above_band_gap_eV": 0.02, "onset_of_direct_absorption_at_10_per_μm_eV": 3.11, "direct_absorption_at_589_nm_per_μm": 0, "efficiency_of_an_ideal_solar_cell_0.5_μm_thick_by_direct_absorption_percent": 3.3}, "ground_state": {"method": "r²SCAN+U", "program": "dft", "energy_above_hull_meV_per_atom": 8, "magnetic_order": "antiferromagnetic"}, "notes_on_the_results": {"notes": ["Every transition is moved up by 1.55 eV, which makes the least direct gap 3.11 eV, as in HSE06. The band gap in HSE06 is 3.09 eV, and without phonons nothing is absorbed between the two.", "The transition across r²SCAN+U's least direct gap is weak: its Kane energy 2|p|²/m is 0.06 eV, as a mean over polarisations (0.09 across c and 0.00 along c). No transition at that point up to 3.0 eV higher has a mean Kane energy of 1 eV. But absorption is strong just above that gap, so the transition across the least direct gap doesn't describe the edge.", "Some polarisation reaches 1 per μm at 3.11 eV, and at 3.44 eV all of them do, a spread of 0.33 eV. By axis, it is first reached at 3.11 eV across c and 3.44 eV along c.", "Up to 10 eV, the mean ε₂, smoothed, has peaks of 3.1 at 3.3 eV and 6.4 at 8.9 eV.", "Sunlight (AM1.5G) offers 1.4 mA/cm² above the band gap of 3.09 eV, of which a film 500 nm thick on a mirror, with no reflection at its front, absorbs 1.3. With only the radiative loss of a perfect absorber with that gap, a film's efficiency would be 3.3%.", "The remaining notes are on the crystal's structure and ground state.", "The crystal's structure is within 0.1 Å of space group R-3m.", "The crystal's relaxation began in space group R-3m with 14 atoms in the primitive cell, and didn't keep that symmetry."]}, "run_times": {"this_property": ["HSE06 single point with band energies (28 atoms, 32 k-points, bands at 3 k-points, spin-polarised): 94 s on 16 vCPUs (AMD EPYC).", "r²SCAN+U single point with independent-particle optics, 2 runs (28 atoms, 196 k-points, spin-polarised): 82 s (1 k-point for the optics, 68 empty bands) and 42 min (101 empty bands) on 16 vCPUs (AMD EPYC).", "Together these used 12 vCPU-hours."]}}